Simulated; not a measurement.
{"material": "amorphous Hf₃₉Al₂₁La₂₀Ti₂₀ oxide", "nominal_atomic_percent": {"Al": 7.51, "Hf": 13.95, "La": 7.16, "O": 64.22, "Ti": 7.16}, "how_its_cells_were_made": "The learned potential PET-MAD-S 1.6 cooled 6 melts of about 100 atoms (starting temperature 4000 to 4500 K) at 88 to 99 K/ps, with its pressure corrected to DFT's, to 45% of their starting temperature, and then to 300 K in a few ps. VASP, in r²SCAN+rVV10 without spin, then relaxed each glass's atoms and volume at 0 K. Springs kept the hot anions from pairing. So fast a quench leaves more disorder than a real glass has, and the composition may really crystallise or unmix.", "cell": "Number 3 of 6. One cell's values scatter about the glass's.", "atoms_in_the_cell": {"Al": 8, "Hf": 14, "La": 8, "O": 66, "Ti": 7}, "structure": {"method": "A learned potential's quench, last relaxed in r²SCAN+rVV10 by our DFT code.", "cubic_cell_side_angstrom": 11.001, "positions_angstrom": {"Al": [[7.16, 9.11, 5.15], [2.71, 2.97, 4.04], [5.06, 9.91, 3.19], [4.12, 0.97, 9.57], [4.42, 7.55, 4.93], [0.02, 1.39, 4.51], [8.34, 1.19, 3.94], [7.97, 5.3, 0.46]], "Hf": [[10.33, 9.25, 3.78], [5.17, 4.26, 9.83], [10.53, 6.28, 10.0], [5.18, 8.5, 8.94], [5.21, 7.35, 1.54], [8.53, 8.57, 1.53], [7.05, 10.69, 8.14], [9.27, 3.31, 9.59], [6.17, 10.54, 0.57], [1.95, 0.48, 1.77], [5.07, 4.4, 3.92], [0.9, 8.13, 1.3], [2.84, 6.51, 10.43], [9.88, 10.62, 6.78]], "La": [[10.66, 3.9, 2.38], [3.22, 4.37, 6.98], [4.49, 0.5, 6.02], [1.35, 7.97, 7.51], [10.17, 0.08, 10.65], [8.16, 6.06, 3.88], [10.7, 4.14, 6.41], [1.81, 3.15, 10.18]], "O": [[3.04, 8.44, 5.66], [10.01, 7.89, 0.24], [1.07, 2.86, 4.53], [9.92, 10.01, 2.01], [8.06, 10.05, 0.19], [1.68, 2.73, 7.65], [8.35, 8.53, 3.94], [10.61, 4.64, 8.79], [6.26, 1.44, 7.42], [0.7, 1.8, 1.14], [3.52, 10.54, 3.96], [3.17, 1.12, 0.09], [9.76, 2.16, 3.54], [10.0, 4.94, 4.33], [3.25, 4.94, 9.21], [4.29, 2.62, 9.08], [3.04, 1.95, 2.67], [1.22, 5.34, 0.12], [2.89, 7.45, 1.2], [7.46, 6.8, 1.27], [1.35, 5.74, 6.78], [5.37, 9.69, 7.32], [4.05, 2.8, 5.22], [2.11, 0.2, 5.96], [7.52, 2.02, 5.23], [8.51, 3.28, 7.66], [4.44, 8.21, 3.3], [0.17, 9.25, 5.71], [3.05, 0.37, 8.33], [9.68, 4.73, 0.19], [0.4, 10.46, 8.16], [8.07, 6.33, 6.67], [4.89, 6.09, 10.91], [8.02, 9.69, 6.57], [5.74, 5.94, 2.95], [9.39, 10.94, 4.69], [7.06, 4.03, 10.59], [10.78, 2.06, 9.5], [6.44, 9.1, 2.1], [8.89, 0.31, 8.44], [6.7, 4.5, 5.3], [0.87, 0.12, 3.6], [10.76, 1.36, 6.31], [5.68, 3.0, 2.58], [4.7, 0.04, 1.87], [3.15, 4.56, 3.52], [3.4, 7.7, 8.79], [8.1, 4.2, 2.05], [5.79, 4.32, 7.67], [6.02, 6.8, 8.23], [4.04, 3.62, 0.48], [4.49, 5.89, 5.58], [1.34, 8.71, 3.25], [1.15, 7.58, 9.98], [6.09, 10.35, 4.56], [10.19, 7.47, 2.65], [10.0, 7.52, 8.29], [5.5, 10.83, 9.61], [7.53, 1.02, 2.39], [8.34, 6.18, 9.77], [6.0, 1.66, 0.33], [7.33, 8.81, 9.0], [6.16, 7.66, 5.43], [8.77, 2.06, 0.2], [1.24, 9.95, 0.66], [5.2, 8.76, 10.97]], "Ti": [[2.1, 9.73, 4.66], [8.18, 7.28, 8.35], [6.24, 5.95, 6.62], [4.49, 2.16, 1.43], [1.48, 0.89, 7.53], [7.03, 2.98, 6.67], [7.42, 2.52, 1.36]]}}, "density": {"method": "The volume that VASP's r²SCAN+rVV10 gave after the learned potential's quench.", "known_error": "It was 4% from the measured density (root mean square) in 45 oxide glasses and dense films.", "g_per_cm3": 6.51}, "thermal_conductivity": {"method": "Calculated by the harmonic theory of Allen and Feldman, in r²SCAN+rVV10 without spin, by our plane-wave PAW DFT code. That relaxed the cell's atoms again at its volume, to 0.003 eV/Å, and found its force constants by perturbation theory, at 500 eV and Γ. They were interpolated to 4×4×4 wavevectors, with the long-ranged forces of the Born charges. A mode's diffusivity sums its couplings to the others by the heat flux, and we gave that sum's delta function a Gaussian's standard deviation of 1.1 meV, which is four spacings of the lower half of the modes. The modes have Bose–Einstein statistics, and the structure is frozen at every temperature. Anharmonicity, the long free paths of sound waves, any electrons' heat and a film's interfaces are left out.", "known_error": "It usually reads low, and it failed its check on films. For about 55 bulk oxide glasses at room temperature, it gave a median 0.8 of the measured value, and 0.65 to 1.1 for eight in ten. About a quarter of those were measured as diffusivities, which we multiplied by our own heat capacities. For 19 oxide and nitride films the median was 0.8 too, but that range was 0.5 to 1.6, and it predicted the changes between one laboratory's films no better than assuming none. In–Zn and In–Ga–Zn oxides read 0.45 to 0.75, and no oxide of Hf or Zr could be checked. Other temperatures are nearly unchecked, and the cold values can be much lower still, as Si₃N₄'s was at 100 K.", "at_300_k_w_per_m_k": 0.803, "along_x_y_and_z_at_300_k_w_per_m_k": [0.847, 0.75, 0.812], "by_temperature_w_per_m_k": {"100 K": 0.379, "150 K": 0.533, "200 K": 0.651, "250 K": 0.739, "300 K": 0.803, "400 K": 0.885, "500 K": 0.931, "600 K": 0.959}}, "dielectric_response": {"method": "Perturbation theory in r²SCAN+rVV10 by our DFT code, on a shifted 2×2×2 mesh, with the ions' part from the harmonic modes at Γ. One soft mode can dominate that part in a cell.", "known_error": "These weren't themselves checked against measurements. In 356 oxide cells both constants were a median 2% above those of a method in VASP, whose static constant erred by about 25% against measured oxides. That one was 1.6 to 1.8 times too high for five of nine films with much La or Zr, and only 0.4 to 0.6 of the four highest measured constants, those of Nb₂O₅, SrTa₂O₆, LaLuO₃ and a bismuth borate.", "electronic_dielectric_constant": 4.12, "static_dielectric_constant": 18.5, "mean_born_charges_e": {"Al": 2.98, "Hf": 4.84, "La": 4.24, "O": -2.38, "Ti": 4.54}}, "run_times": ["r²SCAN+rVV10 relaxation, perturbation theory with a field and Allen–Feldman sums in our DFT code (103 atoms): 762 s on 16 vCPUs (AMD EPYC)."]}